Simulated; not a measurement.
{"formula": "Na3U4O12", "space_group": "R-3", "property": "magnetic ground state among collinear orders", "method": {"name": "r²SCAN+U (U = 1 eV on uranium)", "program": "dft", "known_error": "On oxides and halides of Ce and uranium we have tested it on only two measured magnets, which are too few to give its error."}, "notes": ["The moments are spins alone, and a site's is that within a sphere whose radius is about 0.4 of its atom's shortest bond.", "A label such as U2 counts that element's sites, in the structure's order.", "The values with spin–orbit coupling rest on a further run, with no atom moved and the spins started along c. All the others leave it out. A small change in an actinide's spin doesn't show that the coupling matters little.", "The moments on uranium are the spins alone, without the orbital moment, which opposes the spin and is usually as large or larger. The real moments on uranium, and their order, may be quite different, or they may vanish.", "In our tests on UO₂, CeO₂ and CeF₃, the gap in r²SCAN+U was about 1 to 3 eV too narrow (against the measured gaps in Chen and Kaltsoyannis, J. Phys. Chem. C 126, 11426, 2022; Lukens et al., Chemical Science, 2023; and Itoh et al., Journal of Luminescence, 2009).", "With spin–orbit coupling a gap in r²SCAN+U is usually too narrow, so it needn't be nearer the real one than the gap without.", "With a U, an order of the f orbitals can distort a crystal far more than it really does."], "caution": "Some of these results are doubtful; see the notes after them.", "values": {"magnetic_order": "antiferromagnetic", "kind_of_order_is_decided_in_this_method": true, "net_moment_μB_per_formula_unit": 0.0, "site_moments_μB": {"U2": [0.92, -0.92]}, "with_spin_orbit": {"sizes_of_spin_moments_μB": {"U": {"from": 0.02, "to": 0.85}}}, "without_it_on_the_same_k_points": {"sizes_of_spin_moments_μB": {"U": {"from": 0.02, "to": 0.92}}}, "list_of_orders": [{"order": "the ground state's order (spins opposed in all of the U2–U2 pairs at 4.14 Å)", "energy_meV_per_magnetic_atom": -8.9}, {"order": "spins opposed in 2/3 of the U2–U2 pairs at 4.14 Å", "energy_meV_per_magnetic_atom": -5.9}, {"order": "spins opposed in 1/3 of the U2–U2 pairs at 4.14 Å", "energy_meV_per_magnetic_atom": -3.1}, {"order": "parallel spins", "energy_meV_per_magnetic_atom": 0}]}, "structure": {"cell": {"a": 11.681, "c": 7.191}, "sites": [["Na", "9d", 0.5, 0, 0.5], ["U", "3a", 0, 0, 0], ["U", "9e", 0.5, 0, 0], ["O", "18f", 0.0306, 0.2682, 0.5598], ["O", "18f", 0.0354, 0.1629, 0.1604]], "relaxed_in": "r²SCAN+U (U = 1 eV on uranium)", "starting_structure": "a calculated one from the Alexandria database"}, "ground_state": {"method": "r²SCAN+U", "program": "dft", "energy_above_hull_meV_per_atom": 11}, "notes_on_the_results": {"notes": ["By their coarse meshes of k-points, the list's energies can be several meV off.", "The crystal's relaxation began in space group Im-3 with 19 atoms in the primitive cell, and didn't keep that symmetry.", "Spins are opposed in all of the U2–U2 pairs at 4.14 Å and in none at 5.84 Å. The spins form alternating (001) layers, 2.4 Å apart. The pairs that O bridges at over 140° are U–O–U at 4.14 Å (151°), all opposed.", "This is the lowest state found from 20 collinear starts. The list's distances and energies, per magnetic atom, are from rougher runs with fewer k-points, on one structure close to the final one. With the two compared states relaxed and with the full k-points, this state lies 171 meV per magnetic atom below parallel spins. The atoms that count as magnetic here are 3/4 of the U.", "The starting structure's symmetry leaves electrons in a partly filled degenerate level, so strains that split it were tried too, and led to this state. Parallel spins weren't found with it split alike, so the difference between the two isn't a coupling of spins alone.", "Spin–orbit coupling, which the search of orders leaves out, splits an f shell's levels by itself, so the real crystal may gain nothing by distorting.", "Parallel spins lie far closer to this order in the list, so they have a lower state than the one that was relaxed. The final difference is then too large for a coupling of the spins.", "The electrons with a U may settle in several states, and this is the lowest that a search found in this cell. The orbitals with a U have less symmetry than the starting structure, and the atoms were free to follow.", "The ground state's band edges weren't searched for again with spin–orbit coupling, so its gap with that may be too wide."]}}